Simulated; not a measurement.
{"material": "amorphous Si₄₈Se₂₉Te₂₃", "nominal_atomic_percent": {"Se": 29.0, "Si": 48.0, "Te": 23.0}, "how_its_cells_were_made": "A learned potential (a NEP) cooled 6 melts of about 100 atoms (starting temperature 1200 K) at 0.7 K/ps, under 0.3 GPa, and another, PET-MAD, annealed them. VASP, in r²SCAN+rVV10 without spin, then relaxed each glass's atoms and volume at 0 K. The melts were cooled under a load, which was chosen to bring six trial glasses near their measured densities. So fast a quench leaves more disorder than a real glass has, and the composition may really crystallise or unmix.", "cell": "Number 3 of 6. One cell's values scatter about the glass's.", "atoms_in_the_cell": {"Se": 29, "Si": 48, "Te": 23}, "structure": {"method": "A learned potential's quench, last relaxed in r²SCAN+rVV10 by our DFT code.", "cubic_cell_side_angstrom": 14.632, "positions_angstrom": {"Se": [[6.77, 5.77, 12.0], [3.74, 4.85, 13.38], [9.67, 2.69, 5.61], [7.66, 11.74, 4.62], [7.73, 12.5, 9.96], [6.69, 4.45, 3.59], [2.52, 2.69, 10.07], [9.43, 7.48, 13.24], [4.16, 7.84, 5.98], [9.39, 14.21, 12.88], [9.09, 13.96, 6.88], [13.07, 9.32, 1.94], [4.6, 12.81, 12.2], [6.68, 2.2, 7.41], [12.72, 7.12, 11.96], [3.83, 9.16, 2.73], [13.26, 12.13, 9.43], [7.46, 1.42, 1.89], [5.24, 11.7, 7.13], [6.76, 7.67, 1.19], [13.88, 0.92, 8.44], [2.19, 11.08, 5.53], [1.39, 6.3, 10.76], [9.68, 10.99, 2.07], [10.52, 10.87, 11.3], [7.81, 4.41, 0.02], [7.51, 10.91, 13.39], [0.32, 14.34, 11.93], [12.65, 4.84, 5.37]], "Si": [[13.94, 3.62, 0.77], [9.84, 0.48, 5.03], [0.92, 5.97, 3.4], [2.44, 12.48, 3.71], [1.83, 1.6, 4.05], [0.12, 3.74, 13.16], [10.43, 4.15, 2.35], [8.16, 12.65, 2.58], [4.68, 6.58, 12.26], [9.51, 11.94, 13.07], [1.02, 2.01, 11.73], [13.75, 2.22, 10.3], [6.35, 11.54, 11.49], [12.36, 9.94, 14.46], [6.89, 14.59, 7.03], [0.14, 13.85, 9.71], [9.21, 0.18, 2.72], [12.27, 7.21, 1.42], [7.91, 2.42, 9.4], [0.03, 4.16, 4.49], [11.59, 3.01, 0.64], [12.92, 4.84, 12.01], [2.69, 9.05, 4.71], [5.97, 13.24, 8.7], [14.59, 2.48, 2.84], [3.54, 6.81, 10.22], [4.1, 1.4, 11.12], [14.23, 5.92, 1.42], [6.87, 6.11, 9.75], [11.73, 1.57, 11.37], [11.61, 7.78, 13.85], [11.24, 0.82, 1.55], [4.59, 13.5, 3.49], [12.23, 13.73, 0.29], [12.4, 12.16, 11.54], [6.88, 6.72, 3.27], [5.97, 13.07, 5.41], [4.19, 13.87, 10.18], [11.41, 3.26, 4.25], [12.58, 1.4, 3.4], [10.2, 6.47, 2.27], [5.45, 9.5, 10.81], [8.61, 6.54, 0.51], [8.19, 3.57, 2.11], [1.63, 5.54, 12.95], [10.92, 11.71, 0.28], [4.64, 7.27, 3.83], [11.73, 14.2, 12.63]], "Te": [[3.17, 1.28, 13.42], [12.2, 14.18, 5.05], [3.36, 9.22, 9.43], [2.31, 13.04, 8.72], [10.18, 1.13, 9.36], [3.31, 5.3, 2.88], [1.64, 3.09, 6.09], [9.09, 7.44, 4.32], [8.88, 4.76, 9.12], [13.01, 4.49, 9.53], [0.42, 8.0, 4.78], [4.78, 5.27, 8.63], [4.13, 1.35, 3.1], [0.07, 14.09, 0.97], [0.98, 7.4, 14.51], [1.53, 11.78, 1.42], [10.76, 3.54, 12.82], [1.07, 14.09, 5.03], [7.44, 8.56, 9.53], [6.56, 1.98, 11.5], [4.63, 8.89, 13.17], [5.88, 12.74, 1.42], [14.13, 10.87, 12.92]]}}, "density": {"method": "The volume that VASP's r²SCAN+rVV10 gave after the learned potential's quench.", "known_error": "It was about 4% under the measured density in 32 chalcogenide glasses and films.", "g_per_cm3": 3.48}, "thermal_conductivity": {"method": "Calculated by the harmonic theory of Allen and Feldman, in r²SCAN+rVV10 without spin, by our plane-wave PAW DFT code. That relaxed the cell's atoms again at its volume, to 0.003 eV/Å, and found its force constants by perturbation theory, at 300 eV and Γ. They were interpolated to 4×4×4 wavevectors, with the long-ranged forces of the Born charges. A mode's diffusivity sums its couplings to the others by the heat flux, and we gave that sum's delta function a Gaussian's standard deviation of 0.56 meV, which is four spacings of the lower half of the modes. The modes have Bose–Einstein statistics, and the structure is frozen at every temperature. Anharmonicity, the long free paths of sound waves, any electrons' heat and a film's interfaces are left out.", "known_error": "It usually reads low, and it failed its check on changes. For about 35 chalcogenide glasses and films at room temperature, it gave a median of about 0.75 of the measured value, and 0.6 to 1.15 for eight in ten. Most bulk selenides read about 0.7, as did Ge₂Sb₂Te₅, the best-measured film, while one laboratory's films and two Te-rich glasses mostly read high. It followed the changes among bulk Ge–Ga–Se glasses, but among like tellurides it did worse than assuming none. Other temperatures are unchecked, and many such glasses soften or crystallise below 600 K.", "at_300_k_w_per_m_k": 0.141, "along_x_y_and_z_at_300_k_w_per_m_k": [0.179, 0.141, 0.102], "by_temperature_w_per_m_k": {"100 K": 0.113, "150 K": 0.126, "200 K": 0.133, "250 K": 0.138, "300 K": 0.141, "400 K": 0.144, "500 K": 0.146, "600 K": 0.147}}, "dielectric_response": {"method": "Perturbation theory in r²SCAN+rVV10 by our DFT code, on one shifted k-point, with the ions' part from the harmonic modes at Γ. One soft mode can dominate that part in a cell.", "known_error": "These weren't checked against measurements, and defect levels in a quenched cell's gap can inflate them. In 99 chalcogenide cells the electronic constant was a median 6% above that of a method in VASP, and the static one 9%.", "electronic_dielectric_constant": 6.81, "static_dielectric_constant": 8.26, "mean_born_charges_e": {"Se": -1.32, "Si": 1.22, "Te": -0.89}}, "run_times": ["r²SCAN+rVV10 relaxation, perturbation theory with a field and Allen–Feldman sums in our DFT code (100 atoms): 823 s on 16 vCPUs (AMD EPYC)."]}